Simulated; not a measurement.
{"formula": "Cs3ZnH5", "space_group": "I4/mcm", "property": "infrared spectrum", "method": {"name": "r²SCAN, from the harmonic vibrations at Γ and the Born charges", "program": "dft", "known_error": "In our tests of r²SCAN on 200 measured infrared and Raman lines of 41 crystals, half of the frequencies were within 1.6% and nine in ten within 7%, soft ones worst, but no intensity was compared with a measurement."}, "notes": ["By symmetry, the optical modes are 3A1g + 2B1g + 4B2g + 6Eg, seen in Raman spectra alone; 5A2u + 8Eu, seen in infrared spectra alone; and 2A1u + 3A2g + 3B1u + B2u, seen in neither.", "Only a few kinds of bond are examined in naming a mode's motion, so it may also stretch others.", "The lines are at their harmonic, transverse frequencies. Stability away from Γ wasn't calculated. Intensities are areas, averaged over directions and for a mole of the formula as it's written. A relative one has the largest as 100, and is null where symmetry forbids the line. Brackets give the direction of the field that is absorbed. Only the main shares of the kinetic energy are given.", "The remaining notes are on the crystal's structure and ground state.", "The gap in r²SCAN is typically 20 to 30% too narrow, by our tests."], "caution": "Some of these results are doubtful; see the notes after them.", "values": {"infrared_active_lines": 13, "strongest_line_cm-1": 553, "its_intensity_km_per_mol": 2866, "total_intensity_km_per_mol": 11866, "highest_polar_longitudinal_frequency_cm-1": 1464, "lines": [{"frequency_cm-1": 19, "symmetry": "Eg", "relative_intensity": null, "raman_active": true, "kinetic_energy": "Cs 93%"}, {"frequency_cm-1": 38, "symmetry": "Eu (⊥ c)", "relative_intensity": 0, "raman_active": false, "kinetic_energy": "Cs 97%"}, {"frequency_cm-1": 46, "symmetry": "Eg", "relative_intensity": null, "raman_active": true, "kinetic_energy": "Cs 87%"}, {"frequency_cm-1": 49, "symmetry": "B1u", "relative_intensity": null, "raman_active": false, "kinetic_energy": "Cs 100%"}, {"frequency_cm-1": 53, "symmetry": "A2g", "relative_intensity": null, "raman_active": false, "kinetic_energy": "Cs 100%"}, {"frequency_cm-1": 55, "symmetry": "B1g", "relative_intensity": null, "raman_active": true, "kinetic_energy": "Cs 100%"}, {"frequency_cm-1": 56, "symmetry": "A1g", "relative_intensity": null, "raman_active": true, "kinetic_energy": "Cs 100%"}, {"frequency_cm-1": 58, "symmetry": "B2g", "relative_intensity": null, "raman_active": true, "kinetic_energy": "Cs 80%, Zn 19%"}, {"frequency_cm-1": 59, "symmetry": "Eu (⊥ c)", "relative_intensity": 0, "raman_active": false, "kinetic_energy": "Cs 95%"}, {"frequency_cm-1": 60, "symmetry": "A2u (∥ c)", "relative_intensity": 0, "raman_active": false, "kinetic_energy": "Cs 95%"}, {"frequency_cm-1": 78, "symmetry": "A2g", "relative_intensity": null, "raman_active": false, "kinetic_energy": "Cs 100%"}, {"frequency_cm-1": 87, "symmetry": "Eu (⊥ c)", "relative_intensity": 5, "raman_active": false, "kinetic_energy": "Zn 74%, Cs 22%", "motion": "shifts ZnH₄ groups"}, {"frequency_cm-1": 88, "symmetry": "Eg", "relative_intensity": null, "raman_active": true, "kinetic_energy": "Zn 78%, Cs 19%", "motion": "shifts ZnH₄ groups"}, {"frequency_cm-1": 98, "symmetry": "A2u (∥ c)", "relative_intensity": 3, "raman_active": false, "kinetic_energy": "Zn 76%, Cs 20%", "motion": "shifts ZnH₄ groups"}, {"frequency_cm-1": 105, "symmetry": "B2g", "relative_intensity": null, "raman_active": true, "kinetic_energy": "Zn 76%, Cs 20%", "motion": "shifts ZnH₄ groups"}, {"frequency_cm-1": 300, "symmetry": "Eu (⊥ c)", "relative_intensity": 0, "raman_active": false, "kinetic_energy": "H 100%", "motion": "turns ZnH₄ groups"}, {"frequency_cm-1": 316, "symmetry": "B2u", "relative_intensity": null, "raman_active": false, "kinetic_energy": "H 100%", "motion": "turns ZnH₄ groups"}, {"frequency_cm-1": 320, "symmetry": "A2g", "relative_intensity": null, "raman_active": false, "kinetic_energy": "H 100%", "motion": "turns ZnH₄ groups"}, {"frequency_cm-1": 328, "symmetry": "Eg", "relative_intensity": null, "raman_active": true, "kinetic_energy": "H 99%", "motion": "turns ZnH₄ groups"}, {"frequency_cm-1": 531, "symmetry": "A2u (∥ c)", "relative_intensity": 57, "raman_active": false, "kinetic_energy": "H 99%"}, {"frequency_cm-1": 553, "symmetry": "Eu (⊥ c)", "relative_intensity": 100, "raman_active": false, "kinetic_energy": "H 99%"}, {"frequency_cm-1": 598, "symmetry": "A2u (∥ c)", "relative_intensity": 43, "raman_active": false, "kinetic_energy": "H 96%", "motion": "bends ZnH₄ groups"}, {"frequency_cm-1": 621, "symmetry": "Eu (⊥ c)", "relative_intensity": 82, "raman_active": false, "kinetic_energy": "H 97%", "motion": "bends ZnH₄ groups"}, {"frequency_cm-1": 628, "symmetry": "B2g", "relative_intensity": null, "raman_active": true, "kinetic_energy": "H 96%", "motion": "bends ZnH₄ groups"}, {"frequency_cm-1": 648, "symmetry": "Eg", "relative_intensity": null, "raman_active": true, "kinetic_energy": "H 97%", "motion": "bends ZnH₄ groups"}, {"frequency_cm-1": 648, "symmetry": "A1u", "relative_intensity": null, "raman_active": false, "kinetic_energy": "H 100%"}, {"frequency_cm-1": 675, "symmetry": "Eu (⊥ c)", "relative_intensity": 0, "raman_active": false, "kinetic_energy": "H 100%"}, {"frequency_cm-1": 681, "symmetry": "B1u", "relative_intensity": null, "raman_active": false, "kinetic_energy": "H 100%", "motion": "bends ZnH₄ groups"}, {"frequency_cm-1": 690, "symmetry": "B1g", "relative_intensity": null, "raman_active": true, "kinetic_energy": "H 100%", "motion": "bends ZnH₄ groups"}, {"frequency_cm-1": 714, "symmetry": "A1g", "relative_intensity": null, "raman_active": true, "kinetic_energy": "H 100%", "motion": "bends ZnH₄ groups"}, {"frequency_cm-1": 733, "symmetry": "A1u", "relative_intensity": null, "raman_active": false, "kinetic_energy": "H 100%", "motion": "bends ZnH₄ groups"}, {"frequency_cm-1": 1419, "symmetry": "Eg", "relative_intensity": null, "raman_active": true, "kinetic_energy": "H 99%", "motion": "stretches Zn–H antisymmetrically"}, {"frequency_cm-1": 1420, "symmetry": "Eu (⊥ c)", "relative_intensity": 77, "raman_active": false, "kinetic_energy": "H 99%", "motion": "stretches Zn–H antisymmetrically"}, {"frequency_cm-1": 1423, "symmetry": "A2u (∥ c)", "relative_intensity": 47, "raman_active": false, "kinetic_energy": "H 99%", "motion": "stretches Zn–H antisymmetrically"}, {"frequency_cm-1": 1429, "symmetry": "B2g", "relative_intensity": null, "raman_active": true, "kinetic_energy": "H 99%", "motion": "stretches Zn–H antisymmetrically"}, {"frequency_cm-1": 1505, "symmetry": "A1g", "relative_intensity": null, "raman_active": true, "kinetic_energy": "H 100%", "motion": "stretches Zn–H symmetrically"}, {"frequency_cm-1": 1507, "symmetry": "B1u", "relative_intensity": null, "raman_active": false, "kinetic_energy": "H 100%", "motion": "stretches Zn–H symmetrically"}]}, "structure": {"cell": {"a": 8.246, "c": 12.206}, "sites": [["Cs", "4a", 0, 0, 0.25], ["Cs", "8h", 0.1781, 0.6781, 0], ["Zn", "4b", 0, 0.5, 0.25], ["H", "4c", 0, 0, 0], ["H", "16l", 0.1149, 0.6149, 0.3297]], "relaxed_in": "r²SCAN", "starting_structure": "a calculated one from the Materials Project"}, "ground_state": {"method": "r²SCAN", "program": "dft", "energy_above_hull_meV_per_atom": 0, "magnetic_order": "none"}, "notes_on_the_results": {"notes": ["The second strongest line, at 621 cm⁻¹, is 82% as strong as the strongest, so a small error could make them change places.", "The Born charges, as means over directions and each element's atoms, are 1.16 for Cs, 0.85 for Zn and −0.87 for H.", "The lowest vibration at Γ, at 19 cm⁻¹, is too near zero to tell whether the crystal would distort."]}, "run_times": {"this_property": ["r²SCAN DFPT Γ-point phonons, permittivity and Born charges with their ground state (18 atoms, 3×3×3 k-mesh, further k-points of its own for the field's response): 28 s on 16 vCPUs (AMD EPYC)."]}}